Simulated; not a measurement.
{"formula": "MgCd7Te8", "space_group": "F-43m", "property": "point defect", "of": {"defect": "F on Te's site", "site": ["Te", "16e", 0.1236, 0.1236, 0.1236]}, "method": {"name": "HSE06 supercell at one k-point, with the atoms held where r²SCAN+rVV10 left them after a search in PBEsol, and corrected for its size", "program": "VASP 6.6.1, with our DFT code for the band gap and the permittivities, and pydefect 0.10.1 for the correction", "known_error": "Twenty donors' levels were 0.13 eV from measured ones on average, but the eight deeper than 0.1 eV were 0.3 off and the worst 1.2."}, "notes": ["Only the nearest neighbours are listed, so longer bonds may be left out.", "The remaining notes are on the crystal's structure and ground state.", "The gap in r²SCAN+rVV10 is typically 20 to 30% too narrow, by our tests.", "With spin–orbit coupling a gap in r²SCAN+rVV10 is usually too narrow, so it needn't be nearer the real one than the gap without."], "caution": "Some of these results are doubtful; see the notes after them.", "values": {"host_band_gap_eV": 1.76, "stable_charges": [1, -1], "transition_levels": [{"charges": "+1/-1", "above_valence_band_eV": 1.46, "below_conduction_band_eV": 0.3}]}, "structure": {"cell": {"a": 13.013}, "sites": [["Mg", "4a", 0, 0, 0], ["Cd", "4b", 0.5, 0.5, 0.5], ["Cd", "24g", 0.0007, 0.25, 0.25], ["Te", "16e", 0.1236, 0.1236, 0.1236], ["Te", "16e", 0.625, 0.625, 0.625]], "relaxed_in": "r²SCAN+rVV10", "starting_structure": "an ordered model of a disordered alloy, made by putting other elements into a structure from the Materials Project or the Crystallography Open Database and relaxing it with the learned potential PET-OMat"}, "ground_state": {"method": "r²SCAN+rVV10", "program": "our DFT code", "energy_above_hull_meV_per_atom": 1, "magnetic_order": "none"}, "notes_on_the_results": {"notes": ["Charges from +1 to −1 were calculated, in a supercell of 64 atoms whose images lie 13.0 Å apart. There, at one mean-value k-point, away from Γ, VASP relaxed ten defect structures with PBEsol, and then, with r²SCAN+rVV10, the best at each charge that the defect held. A relaxation stops, often at its first step in the second functional, once it is predicted to gain under 4 meV more in the first or 8 meV in the second, and that gain is counted. One that runs out of steps may have up to 50 meV left. The size correction (after Kumagai and Oba) uses a static permittivity of 9.9. Of two sites it is on the one that is lowest at a charge of +1, by 1.12 eV in PBEsol. Its other charges were started only there, and on another site its levels may differ.", "VASP then ran HSE06 on three of the defect's structures and on the perfect cell, with the atoms held. Those are the states that were stable in r²SCAN or might become so, and the hybrid hasn't tested any other charge. The valence-band top is the perfect cell's highest level, moved by r²SCAN's step from its k-point to the true top, and the gap of 1.8 eV is HSE06's by our DFT code. These values leave out spin–orbit coupling, which narrows the ground state's gap by 0.26 eV.", "As the Fermi level rises through the gap, the defect's charge goes from +1 to −1. (+1/−1) lies 1.46 eV above the valence-band top and 0.30 eV below the conduction-band bottom. It takes more than one electron at once (negative U), and there the charge 0 lies 0.28 eV higher by a hydrogen-like estimate.", "Counting from the valence-band top, the study from r²SCAN+rVV10's energies, in the same gap, has (+1/−1) at 1.24 eV.", "At a charge of +1, it has 1 Mg at 1.86 Å and 1 Cd at 2.30 Å, where Te had 1 Mg at 2.79 Å and 3 Cd at 2.82 Å, and lies 0.9 Å off the site. At a charge of −1, it has 1 Mg at 1.87 Å and 1 Cd at 2.30 Å, where Te had 1 Mg at 2.79 Å and 3 Cd at 2.82 Å, and lies 1.4 Å off the site, and 2 Cd atoms have moved 0.9 Å towards the defect's site.", "The remaining notes are on the crystal's structure and ground state.", "The ground state's band edges weren't searched for again with spin–orbit coupling, so its gap with that may be too wide."]}, "run_times": {"this_property": ["Our DFT code, r²SCAN single point, 2 runs (16 atoms): 9 s (16 k-points) and 15 s (4×4×4 k-mesh) on 4 vCPUs (AMD EPYC).", "Our DFT code, r²SCAN single point with band energies, 3 runs (16 atoms): from 10 s (16 k-points, bands at 2 k-points) to 31 s (16 k-points, bands at 22 k-points) on 4 vCPUs, summing to 62 s.", "Our DFT code, HSE06 single point (16 atoms, 3×3×3 k-mesh): 90 s on 16 vCPUs (AMD EPYC).", "Our DFT code, r²SCAN DFPT Γ-point phonons, permittivity and Born charges with their ground state (16 atoms, 4×4×4 k-mesh, 4×4×4 k-mesh for the density and further k-points of its own for the field's response): 2.1 min on 16 vCPUs (AMD EPYC).", "pydefect, finite-size charge corrections, 11 runs: 2 to 4 s each on 4 vCPUs (AMD EPYC), summing to 31 s.", "Its runs, timed or not, include those on the perfect crystal, and the semilocal search for the defect's structures."]}}